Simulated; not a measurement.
{"material": "amorphous Ge₅₀Sn₁₅Sb₅Te₃₀", "nominal_atomic_percent": {"Ge": 50.0, "Sb": 5.0, "Sn": 15.0, "Te": 30.0}, "how_its_cells_were_made": "A learned potential (a NEP) cooled 6 melts of about 100 atoms (starting temperature 1200 K) at 0.7 K/ps, under 0.3 GPa, and another, PET-MAD, annealed them. VASP, in r²SCAN+rVV10 without spin, then relaxed each glass's atoms and volume at 0 K. The melts were cooled under a load, which was chosen to bring six trial glasses near their measured densities. So fast a quench leaves more disorder than a real glass has, and the composition may really crystallise or unmix.", "cell": "Number 1 of 6. One cell's values scatter about the glass's.", "atoms_in_the_cell": {"Ge": 50, "Sb": 4, "Sn": 15, "Te": 30}, "structure": {"method": "A learned potential's quench, last relaxed in r²SCAN+rVV10 by our DFT code.", "cubic_cell_side_angstrom": 14.213, "positions_angstrom": {"Ge": [[4.83, 3.93, 8.01], [8.94, 11.9, 5.51], [8.05, 6.28, 8.92], [12.3, 6.12, 7.89], [6.16, 3.54, 5.87], [8.39, 0.96, 7.81], [10.73, 10.85, 4.0], [7.15, 10.22, 5.86], [7.35, 9.64, 11.43], [4.76, 13.83, 6.79], [7.43, 1.35, 10.02], [5.24, 2.39, 9.89], [6.65, 1.07, 6.11], [10.67, 7.25, 11.42], [3.24, 10.5, 9.12], [8.18, 7.12, 2.66], [1.2, 7.21, 6.14], [13.45, 4.12, 10.74], [8.37, 6.49, 6.51], [1.26, 4.74, 5.97], [10.67, 7.33, 6.58], [9.45, 12.98, 7.69], [4.59, 4.76, 4.38], [5.47, 4.17, 11.6], [8.99, 8.31, 9.98], [11.5, 5.39, 10.04], [8.54, 4.2, 5.65], [1.72, 1.95, 8.61], [9.52, 4.88, 3.47], [12.18, 0.37, 10.04], [9.79, 2.94, 7.38], [9.11, 7.13, 13.46], [12.22, 2.46, 7.14], [13.03, 4.36, 1.7], [4.81, 7.21, 4.82], [12.74, 11.97, 0.51], [14.05, 8.53, 4.39], [10.77, 1.6, 11.68], [11.85, 7.38, 4.41], [9.44, 4.31, 9.41], [13.53, 2.18, 9.18], [11.83, 13.09, 8.08], [8.77, 2.97, 11.27], [10.29, 8.49, 2.95], [6.99, 2.23, 2.36], [13.05, 4.48, 6.16], [11.98, 4.97, 3.97], [2.37, 4.29, 8.17], [0.16, 13.87, 1.34], [7.16, 7.88, 4.86]], "Sb": [[0.0, 7.82, 8.44], [3.2, 0.84, 10.52], [7.17, 13.46, 11.57], [3.51, 8.14, 6.92]], "Sn": [[7.61, 4.24, 13.39], [13.93, 7.69, 14.04], [3.57, 6.23, 0.6], [10.88, 1.2, 3.79], [6.36, 9.11, 1.3], [13.25, 10.92, 9.1], [4.53, 13.73, 2.81], [2.21, 10.33, 5.32], [8.69, 11.68, 9.91], [1.36, 5.9, 10.15], [11.19, 11.49, 12.32], [2.69, 11.4, 0.47], [2.31, 3.33, 3.87], [2.53, 7.68, 12.36], [3.58, 2.35, 0.82]], "Te": [[2.99, 4.02, 12.64], [12.71, 2.89, 12.97], [2.11, 10.43, 11.66], [1.44, 11.94, 7.73], [13.73, 12.98, 11.37], [10.35, 9.5, 7.96], [12.7, 8.88, 11.69], [8.93, 9.86, 13.66], [2.62, 1.05, 6.26], [10.75, 12.77, 2.2], [2.07, 0.05, 13.77], [3.77, 8.51, 2.75], [1.17, 5.68, 2.37], [5.47, 6.07, 9.55], [13.64, 1.84, 2.75], [13.97, 9.87, 1.73], [11.26, 6.99, 0.87], [9.51, 14.05, 13.21], [4.9, 11.74, 5.07], [6.5, 10.17, 8.36], [1.71, 12.74, 3.2], [9.48, 2.97, 1.59], [5.68, 7.72, 12.95], [7.83, 13.99, 4.1], [12.92, 10.76, 5.48], [12.85, 0.18, 6.01], [6.24, 1.57, 14.05], [5.6, 11.97, 0.75], [5.86, 4.79, 2.08], [4.72, 12.94, 9.34]]}}, "density": {"method": "The volume that VASP's r²SCAN+rVV10 gave after the learned potential's quench.", "known_error": "It was about 4% under the measured density in 32 chalcogenide glasses and films.", "g_per_cm3": 5.63}, "thermal_conductivity": {"method": "Calculated by the harmonic theory of Allen and Feldman, in r²SCAN+rVV10 without spin, by our plane-wave PAW DFT code. That relaxed the cell's atoms again at its volume, to 0.003 eV/Å, and found its force constants by perturbation theory, at 300 eV and Γ. They were interpolated to 4×4×4 wavevectors. The long-ranged forces of the Born charges are left out in this cell, where the filled and empty levels at that k-point, which may be a defect's, lie within 0.5 eV, and the levels there are smeared by 0.05 eV. A mode's diffusivity sums its couplings to the others by the heat flux, and we gave that sum's delta function a Gaussian's standard deviation of 0.36 meV, which is four spacings of the lower half of the modes. The modes have Bose–Einstein statistics, and the structure is frozen at every temperature. Anharmonicity, the long free paths of sound waves, any electrons' heat and a film's interfaces are left out.", "known_error": "It usually reads low, and it failed its check on changes. For about 35 chalcogenide glasses and films at room temperature, it gave a median of about 0.75 of the measured value, and 0.6 to 1.15 for eight in ten. Most bulk selenides read about 0.7, as did Ge₂Sb₂Te₅, the best-measured film, while one laboratory's films and two Te-rich glasses mostly read high. It followed the changes among bulk Ge–Ga–Se glasses, but among like tellurides it did worse than assuming none. Other temperatures are unchecked, and many such glasses soften or crystallise below 600 K.", "at_300_k_w_per_m_k": 0.19, "along_x_y_and_z_at_300_k_w_per_m_k": [0.209, 0.188, 0.175], "by_temperature_w_per_m_k": {"100 K": 0.173, "150 K": 0.183, "200 K": 0.187, "250 K": 0.189, "300 K": 0.19, "400 K": 0.192, "500 K": 0.192, "600 K": 0.192}}, "run_times": ["r²SCAN+rVV10 relaxation, perturbation theory and Allen–Feldman sums in our DFT code (99 atoms): 935 s on 16 vCPUs (AMD EPYC)."]}